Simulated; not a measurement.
{"formula": "Sr3I5Br", "space_group": "P2/m", "property": "electric field gradients and quadrupole couplings", "method": {"name": "r²SCAN+rVV10", "program": "dft", "known_error": "In our tests on 74 crystals, 83 quadrupole couplings of various elements lay typically 10% from the measured ones, and within 25% four times in five, though small ones can be far off."}, "notes": ["The gradients are for atoms at rest. Vzz is the tensor's principal value of largest size. A coupling is the size of eQVzz/h, for the isotope's tabulated quadrupole moment Q (Stone, IAEA, INDC(NDS)-0833, 2021). A site's number counts its element's sites in the structure's order.", "Spin–orbit coupling is left out, which can move the gradients at and beside I. In our tests it moved some heavy elements' by next to nothing, and Bi's in Bi₂Se₃ by over half.", "The remaining notes are on the crystal's structure and ground state.", "The gap of a halide in r²SCAN+rVV10 is typically 25 to 35% too narrow, by our tests.", "With spin–orbit coupling a gap in r²SCAN+rVV10 is usually too narrow, so it needn't be nearer the real one than the gap without."], "caution": "Some of these results are doubtful; see the notes after them.", "structure": {"cell": {"a": 7.438, "b": 4.838, "c": 22.542, "beta": 91.99}, "sites": [["Sr", "1a", 0, 0, 0], ["Sr", "1h", 0.5, 0.5, 0.5], ["Sr", "2m", 0.0223, 0, 0.6677], ["Sr", "2n", 0.4809, 0.5, 0.8272], ["I", "2m", 0.2416, 0, 0.8819], ["I", "2m", 0.2988, 0, 0.2355], ["I", "2m", 0.3795, 0, 0.5873], ["I", "2n", 0.13, 0.5, 0.4178], ["I", "2n", 0.252, 0.5, 0.0542], ["Br", "2n", 0.1915, 0.5, 0.7299]], "relaxed_in": "r²SCAN+rVV10", "starting_structure": "a calculated one from the Alexandria database"}, "values": {"sites": {"Sr1": {"Vzz_1e21_V_per_m2": 0.66, "asymmetry": 0.81, "isotope": "87Sr", "quadrupole_coupling_size_MHz": 4.89, "highest_NQR_line_MHz": 0.769}, "Sr2": {"Vzz_1e21_V_per_m2": 1.91, "asymmetry": 0.11, "isotope": "87Sr", "quadrupole_coupling_size_MHz": 14.1, "highest_NQR_line_MHz": 2.34}, "Sr3": {"Vzz_1e21_V_per_m2": -2.29, "asymmetry": 0.48, "isotope": "87Sr", "quadrupole_coupling_size_MHz": 16.9, "highest_NQR_line_MHz": 2.76}, "Sr4": {"Vzz_1e21_V_per_m2": 0.92, "asymmetry": 0.75, "isotope": "87Sr", "quadrupole_coupling_size_MHz": 6.78, "highest_NQR_line_MHz": 1.08}, "I1": {"Vzz_1e21_V_per_m2": -13.5, "asymmetry": 0.65, "isotope": "127I", "quadrupole_coupling_size_MHz": 225, "highest_NQR_line_MHz": 63.1}, "I2": {"Vzz_1e21_V_per_m2": -14.3, "asymmetry": 0.59, "isotope": "127I", "quadrupole_coupling_size_MHz": 237, "highest_NQR_line_MHz": 67.2}, "I3": {"Vzz_1e21_V_per_m2": -11.3, "asymmetry": 0.65, "isotope": "127I", "quadrupole_coupling_size_MHz": 188, "highest_NQR_line_MHz": 52.6}, "I4": {"Vzz_1e21_V_per_m2": -12.4, "asymmetry": 0.39, "isotope": "127I", "quadrupole_coupling_size_MHz": 206, "highest_NQR_line_MHz": 60.1}, "I5": {"Vzz_1e21_V_per_m2": -13.7, "asymmetry": 0.54, "isotope": "127I", "quadrupole_coupling_size_MHz": 228, "highest_NQR_line_MHz": 65.0}, "Br": {"Vzz_1e21_V_per_m2": -9.24, "asymmetry": 0.17, "Vzz_axis": "at 86° to its shortest bond (to Sr)", "isotope": "79Br", "quadrupole_coupling_size_MHz": 69.0, "highest_NQR_line_MHz": 34.7}}}, "ground_state": {"method": "r²SCAN+rVV10", "program": "dft", "energy_above_hull_meV_per_atom": 50, "magnetic_order": "none"}, "notes_on_the_results": {"notes": ["By Löwdin's projections, Br's p orbital along the axis of Vzz holds 1.87 electrons, and the two across it 1.80 each on average. These counts move charge from anions to cations, so they compare only between sites with like neighbours, and to about 0.03 electron. In our tests an imbalance of under 0.2 electron followed the gradient poorly.", "Where the asymmetry is near 1, Vzz's sign and axis say little.", "The remaining notes are on the crystal's structure and ground state.", "The crystal's relaxation moved far from the starting structure."]}, "run_times": {"this_property": ["r²SCAN+rVV10 single point with electric field gradients (18 atoms, 48 k-points): 37 s on 16 vCPUs (Intel Xeon).", "r²SCAN+rVV10 single point (18 atoms, 48 k-points): 45 s on 16 vCPUs (Intel Xeon).", "Together these used 22 vCPU-minutes."]}}